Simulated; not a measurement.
{"formula": "Na2BiGaBr6", "space_group": "R3", "property": "refractive index and optical absorption", "method": {"name": "r²SCAN+rVV10 by independent particles, moved to HSE06's gap, without excitons, local fields, phonons or spin–orbit coupling", "program": "dft", "known_error": "In our tests on 54 crystals with direct gaps over 1.2 eV, it missed the refractive index measured below the gap by 3% on average, while Abbe numbers were about a quarter too high, and absorption near the edge was often only half the measured."}, "notes": ["If p, d or f levels of Bi form a band edge, spin–orbit coupling mixes them, which can shrink the spread between polarisations.", "The onsets share the error of HSE06's gap. In our tests on 56 compounds of Tl, Pb or Bi, HSE06 without spin–orbit coupling missed the measured gap by 0.5 eV on average, and was usually too wide.", "The remaining notes are on the crystal's structure and ground state.", "Without spin–orbit coupling, the gap in r²SCAN+rVV10 of a compound of Pb, Bi or Po can be far wider than the real one, as it is in PbTe and Bi₂Te₃.", "With spin–orbit coupling a gap in r²SCAN+rVV10 is usually too narrow, so it needn't be nearer the real one than the gap without."], "caution": "Some of these results are doubtful; see the notes after them.", "structure": {"cell": {"a": 7.368, "c": 20.216}, "sites": [["Na", "3a", 0, 0, 0], ["Na", "3a", 0, 0, 0.4896], ["Bi", "3a", 0, 0, 0.681], ["Ga", "3a", 0, 0, 0.1907], ["Br", "9b", 0.0192, 0.7074, 0.5914], ["Br", "9b", 0.019, 0.3411, 0.7557]], "relaxed_in": "r²SCAN+rVV10", "starting_structure": "a calculated one from the Alexandria database"}, "values": {"refractive_index_at_long_wavelengths": 2.12, "electronic_permittivity": 4.48, "refractive_index_at_589_nm": 2.27, "refractive_index_at_589_nm_by_polarisation": {"across c": 2.27, "along c": 2.28}, "birefringence_at_long_wavelengths": 0.01, "birefringence_at_589_nm": 0.011, "abbe_number": 7.8, "onset_of_direct_absorption_at_1_per_μm_eV": 2.82, "onset_above_band_gap_eV": 0.06, "onset_of_direct_absorption_at_10_per_μm_eV": 3.17, "direct_absorption_at_589_nm_per_μm": 0, "efficiency_of_an_ideal_solar_cell_0.5_μm_thick_by_direct_absorption_percent": 6.6}, "ground_state": {"method": "r²SCAN+rVV10", "program": "dft", "energy_above_hull_meV_per_atom": 88, "magnetic_order": "none"}, "notes_on_the_results": {"notes": ["Every transition is moved up by 0.38 eV, which makes the least direct gap 2.81 eV, as in HSE06. The band gap in HSE06 is 2.76 eV, and without phonons nothing is absorbed between the two.", "The transition across r²SCAN+rVV10's least direct gap, at Γ, is allowed: its Kane energy 2|p|²/m is 2.71 eV, as a mean over polarisations (4.1 across c and 0.00 along c). That is summed over the 2 transitions within about 0.03 eV of the lowest.", "Some polarisation reaches 1 per μm at 2.81 eV, and at 2.92 eV all of them do, a spread of 0.11 eV. By axis, it is first reached at 2.81 eV across c and 2.92 eV along c.", "Up to 10 eV, the mean ε₂, smoothed by 0.1 eV, has peaks of 4.1 at 3.6 eV, 7.8 at 5.4 eV and 2.9 at 7.2 eV.", "Sunlight (AM1.5G) offers 3.4 mA/cm² above the band gap of 2.76 eV, of which a film 500 nm thick on a mirror, with no reflection at its front, absorbs 2.9. With only the radiative loss of a perfect absorber with that gap, a film's efficiency would be 6.6%.", "Spin–orbit coupling, which is left out, narrows the least direct gap by 1.10 eV, and may move the onsets by as much. The absorption at 589 nm could then be much stronger. The Abbe number would be lower, with the edge so near to blue light. A solar cell's efficiency could be far from this one."]}, "run_times": {"this_property": ["HSE06 single point with band energies (10 atoms, 3×3×3 k-mesh, bands at 1 k-point): 14 s on 16 vCPUs (Intel Xeon).", "r²SCAN+rVV10 single point with independent-particle optics (10 atoms, 4×4×4 k-mesh, 100 bands, k·p interpolation between the k-points): 45 s on 4 vCPUs (Intel Xeon).", "r²SCAN+rVV10 single point with independent-particle optics (10 atoms, 4×4×4 k-mesh, 1 k-point for the optics, 20 empty bands): 69 s on 4 vCPUs (Intel Xeon).", "Together these used 11 vCPU-minutes."]}}